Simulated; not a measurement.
{"formula": "Mg2VSbO6", "space_group": "R3", "property": "magnetic ground state among collinear orders", "method": {"name": "r²SCAN", "program": "dft", "known_error": "On insulators without a U in our tests, it told rightly whether a magnet has a net moment or is an antiferromagnet in 124 of 135, missed measured ordered moments by 0.4 μB on average, and gave an order to 9 of 22 that really have none. Its competing phases and elements may have used any of our builds. Put on one zero, their energies agreed within 0.13 meV per atom in nine of ten, but about one magnetic run in fifty ended in another state."}, "notes": ["The moments are spins alone, and a site's is that within a sphere whose radius is about 0.4 of its atom's shortest bond.", "The values with spin–orbit coupling rest on a further run, with no atom moved and the spins started along c. All the others leave it out."], "caution": "Some of these results are doubtful; see the notes after them.", "structure": {"cell": {"a": 5.144, "c": 13.796}, "sites": [["Mg", "3a", 0, 0, 0], ["Mg", "3a", 0, 0, 0.4993], ["V", "3a", 0, 0, 0.209], ["Sb", "3a", 0, 0, 0.7066], ["O", "9b", 0.0401, 0.3523, 0.7761], ["O", "9b", 0.0418, 0.6838, 0.278]], "relaxed_in": "r²SCAN", "starting_structure": "a calculated one from the Alexandria database"}, "values": {"magnetic_order": "antiferromagnetic", "kind_of_order_is_decided_in_this_method": true, "net_moment_μB_per_formula_unit": 0.0, "site_moments_μB": {"V": [1.51, -1.51]}, "with_spin_orbit": {"sizes_of_spin_moments_μB": {"V": 1.51}}, "without_it_on_the_same_k_points": {"sizes_of_spin_moments_μB": {"V": 1.51}}, "list_of_orders": [{"order": "the ground state's order (spins opposed in 2/3 of the V–V pairs at 5.14 Å and 2/3 at 5.47 Å)", "energy_meV_per_magnetic_atom": -3.7}, {"order": "spins opposed in 2/3 of the V–V pairs at 5.14 Å and 1/3 at 5.47 Å", "energy_meV_per_magnetic_atom": -3.1}, {"order": "spins opposed in none of the V–V pairs at 5.14 Å and all at 5.47 Å", "energy_meV_per_magnetic_atom": -1.9}, {"order": "parallel spins", "energy_meV_per_magnetic_atom": 0}]}, "ground_state": {"method": "r²SCAN", "program": "dft", "energy_above_hull_meV_per_atom": 85}, "notes_on_the_results": {"notes": ["By their coarse meshes of k-points, the list's energies can be several meV off.", "Spins are opposed in 2/3 of the V–V pairs at 5.14 Å and in 2/3 at 5.47 Å. The spins form alternating (012) layers, 3.7 Å apart.", "This is the lowest state found from five collinear starts. The list's distances and energies, per V, are from rougher runs with fewer k-points, on the structure relaxed from parallel spins. With the full k-points, and relaxed only where that promised a gain, this state lies 3.7 meV per V below parallel spins. Relaxing this order promised next to no gain, so its structure is the one to which the parallel start relaxed. The list leaves out the state without moments, which lies at +1366.", "Without a U, the gap in r²SCAN of a compound with moments on an open d shell can be several times too narrow."]}}